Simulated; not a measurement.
{"formula": "GdRuSi", "space_group": "P4/nmm", "property": "orbital make-up of the electronic states", "method": {"name": "r²SCAN, with Löwdin's projections of the states", "program": "our DFT code", "known_error": "In our tests on 61 crystals, our DFT code and VASP agreed within 0.05 eV on a centre and 1 point on a share nine times in ten, but another choice of orbitals often changes a share by 10 to 60% of itself, and typically moves a centre by 0.1 eV, or by 0.3 for an early metal's d and 0.7 for a metal's p."}, "notes": ["Our DFT code projects the states on free atoms' orbitals, made orthogonal by Löwdin's method, and our own script averages over energy, so counts and shares are approximate.", "A shell's centre is the mean energy of the middle 80% of its filled states, over all its element's atoms, and its marks are the means around their 10% and 90% points. Its count includes its share of the bonds, so a formally empty shell has one too.", "r²SCAN puts Gd's filled 4f states about 3 eV too high, and its empty ones too low.", "Energies are from the Fermi level, and states are counted down to −12 eV, or −17 for Gd 5d and Si 3p. A shell may have gaps between its marks, so its centre is a mean and needn't be a level. Weight in a distant band can pull a mark far out, and the centre too.", "Densities of states are of both spins, and are converged to about 5%, except beside narrow peaks and in dips. Those at the Fermi level are averaged over about 0.1 eV, so beside a steep edge they take in its tail.", "The rest of the states lies in shells that aren't named, such as most elements' outer s, or in no orbital, as between the atoms. Most metals' empty p shells aren't projected on, so their neighbours' counts and shares take in part of that weight.", "The d shell of Gd is wide enough to take in part of the neighbours' states, so its weight in the filled states and at the Fermi level can be too high.", "These states are calculated without spin–orbit coupling, which would split Gd 4f.", "The remaining notes are on the crystal's structure and ground state.", "r²SCAN can choose the wrong magnetic order in a metal."], "caution": "The crystal's structure or ground state is in some doubt; see the notes after the results.", "structure": {"origin_choice": 2, "cell": {"a": 4.185, "c": 6.72}, "sites": [["Gd", "2c", 0.25, 0.25, 0.3225], ["Ru", "2a", 0.75, 0.25, 0], ["Si", "2c", 0.25, 0.25, 0.8212]], "relaxed_in": "r²SCAN", "starting_structure": "a measured one from the Crystallography Open Database"}, "values": {"filled_shells": {"Gd 5d": {"electrons_per_atom": 2.1, "centre_eV": -2.26, "lower_mark_eV": -6.5, "upper_mark_eV": -0.4}, "Gd 4f": {"electrons_per_atom": 7.0, "centre_eV": -5.32, "lower_mark_eV": -5.4, "upper_mark_eV": -5.2}, "Ru 4d": {"electrons_per_atom": 7.5, "centre_eV": -2.62, "lower_mark_eV": -5.1, "upper_mark_eV": -0.9}, "Si 3p": {"electrons_per_atom": 2.8, "centre_eV": -3.28, "lower_mark_eV": -5.0, "upper_mark_eV": -1.0}}, "states_at_the_fermi_level_per_eV_per_atom": 0.48, "mean_states_per_eV_per_atom_in_ranges_from_the_fermi_level": {"−1.5 to 0 eV": 0.79, "−0.3 to 0 eV": 0.45, "0 to 0.3 eV": 0.59, "0 to 1.5 eV": 0.62}, "shares_at_the_fermi_level_percent": {"Gd 5d": 46, "Ru 4d": 26, "Si 3p": 16, "Gd 4f": 1, "the rest": 11}, "states_at_the_fermi_level_per_eV_per_atom_of_its_element": {"Gd 5d": 0.66, "Gd 4f": 0.022, "Ru 4d": 0.38, "Si 3p": 0.23}}, "ground_state": {"method": "r²SCAN", "program": "our DFT code", "energy_above_hull_meV_per_atom": 0, "magnetic_order": "ferromagnetic"}, "notes_on_the_results": {"notes": ["Within 1.5 eV of the Fermi level the density of states, per eV and atom and averaged over about 0.1 eV, is highest (1.36) at −1.25 eV. It stays above half of that from −2.03 to −0.98 eV, which reaches beyond those 1.5 eV. Within 1.5 eV of the Fermi level it is lowest (0.38) at +0.90 eV.", "The remaining notes are on the crystal's structure and ground state.", "Learned potentials relaxed some other structures of this formula and put them higher, and DFT didn't calculate them, so one may still be lower."]}, "run_times": {"this_property": ["Our DFT code, r²SCAN single point with density of states (6 atoms, 486 k-points, 2,560-point k-mesh for the density of states, spin-polarised): 21 s on 16 vCPUs (AMD EPYC)."]}}